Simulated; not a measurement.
{"material": "amorphous Zr₆₂Ni₂₁Cu₁₇", "nominal_atomic_percent": {"Cu": 17.0, "Ni": 21.0, "Zr": 62.0}, "how_its_cells_were_made": "The learned potential PET-MAD-S 1.6 cooled 6 melts of about 100 atoms (starting temperature 1800 to 2100 K) at 14 to 17 K/ps, with its pressure corrected to DFT's, to 45% of their starting temperature, and then to 300 K in a few ps. VASP, in r²SCAN at one k-point, without spin, then relaxed each glass's atoms and volume at 0 K. So fast a quench leaves more disorder than a real glass has, and the composition may really crystallise or unmix.", "cell": "Number 6 of 6. One cell's values scatter about the glass's.", "atoms_in_the_cell": {"Cu": 16, "Ni": 21, "Zr": 61}, "structure": {"method": "A learned potential's quench, relaxed in r²SCAN by VASP.", "cubic_cell_side_angstrom": 12.181, "positions_angstrom": {"Cu": [[5.51, 4.86, 7.34], [1.43, 4.29, 0.18], [11.47, 9.8, 1.11], [9.99, 3.98, 8.54], [8.63, 2.31, 4.28], [4.67, 9.07, 4.23], [3.01, 11.48, 10.66], [3.93, 3.32, 6.18], [3.21, 0.86, 2.45], [5.05, 11.37, 3.07], [1.49, 2.53, 2.06], [7.37, 1.92, 9.17], [11.93, 1.89, 8.82], [1.09, 11.9, 8.85], [6.43, 9.58, 8.15], [1.84, 8.05, 3.45]], "Ni": [[11.42, 5.38, 1.18], [2.03, 4.62, 5.19], [7.54, 5.29, 0.09], [3.92, 3.53, 3.63], [8.84, 8.95, 7.63], [2.09, 3.21, 8.4], [4.58, 9.92, 0.98], [7.37, 11.64, 6.93], [3.54, 5.73, 0.67], [10.85, 11.91, 8.62], [10.22, 0.37, 4.22], [1.7, 0.51, 0.49], [7.63, 0.29, 11.31], [4.46, 1.13, 4.75], [10.37, 9.55, 9.57], [4.92, 8.15, 6.61], [7.75, 3.68, 7.35], [7.03, 11.75, 1.44], [5.35, 4.65, 11.37], [1.85, 10.88, 6.59], [10.23, 5.76, 3.45]], "Zr": [[6.49, 3.93, 4.92], [7.4, 6.73, 6.96], [9.68, 10.84, 6.1], [0.14, 4.53, 9.94], [1.97, 10.23, 1.34], [3.32, 8.55, 11.16], [6.7, 9.34, 2.19], [3.02, 0.94, 7.46], [11.33, 3.13, 3.91], [5.64, 4.94, 2.05], [4.76, 0.19, 0.27], [9.69, 2.07, 10.39], [12.16, 0.2, 2.51], [1.84, 5.15, 2.8], [10.93, 7.93, 11.32], [5.87, 7.12, 11.99], [0.16, 6.45, 5.67], [7.43, 4.86, 9.59], [6.87, 2.63, 11.95], [3.75, 3.01, 0.56], [8.83, 10.18, 12.16], [1.87, 1.8, 10.58], [0.13, 3.64, 6.83], [9.81, 7.85, 5.2], [2.02, 2.05, 4.64], [5.96, 10.0, 10.88], [9.84, 5.09, 11.43], [5.34, 0.15, 9.24], [3.9, 7.76, 2.07], [1.28, 7.03, 0.23], [12.11, 9.92, 4.47], [9.52, 10.07, 2.95], [6.15, 1.63, 6.7], [5.21, 7.26, 9.03], [11.67, 7.54, 2.56], [8.74, 4.05, 2.2], [7.49, 12.11, 4.17], [4.68, 3.11, 9.21], [7.08, 9.28, 5.35], [2.66, 11.08, 4.23], [3.12, 5.38, 10.41], [8.86, 7.22, 1.27], [8.16, 7.97, 10.13], [0.76, 9.98, 10.62], [8.5, 11.3, 9.22], [1.12, 7.37, 9.12], [4.41, 6.18, 4.77], [11.97, 9.49, 7.49], [2.5, 8.35, 5.88], [7.33, 6.67, 3.87], [4.91, 11.01, 6.27], [9.16, 0.94, 1.51], [2.87, 5.53, 7.41], [9.44, 1.69, 6.96], [5.88, 1.92, 2.62], [3.23, 9.83, 8.48], [12.13, 0.46, 6.3], [9.49, 4.76, 5.75], [10.29, 6.7, 8.29], [11.34, 12.08, 11.41], [11.54, 2.73, 0.57]]}}, "density": {"method": "The volume that VASP's r²SCAN gave after the learned potential's quench.", "known_error": "Against 31 measured amorphous metals it was 3% high on average, and its root-mean-square error in a change was 9%.", "g_per_cm3": 7.18}, "resistivity": {"method": "Calculated by the Kubo–Greenwood formula, in r²SCAN without spin, by our plane-wave PAW DFT code, at 500 eV on a shifted 3×3×3 mesh. The formula's delta function is broadened to a half-width of 0.1 eV at 1/e of its height. The conductivity is averaged over the axes. The structure is VASP's relaxed one, with no thermal motion, so the temperature enters only by the Fermi function. Spin–orbit coupling, localisation beyond the cell, and a real sample's impurities, voids and surfaces are left out.", "known_error": "It narrowly missed our bar on 93 measured amorphous metals with under 40% of Mn, Fe and Co. It was about 10% low on average, and the root-mean-square error of the logarithm was 26% (32% among films), against 53% for one constant. By a split made afterwards, the 71 that are based on transition metals give 21% against 28%, with 83% of clearly different pairs in the right order, where our bar is 85%. All ten that measure over 300 µΩ cm came out at 0.4 to 0.7 of that. Only one of the 93 held nitrogen, and none was a boride or phosphide of an early transition metal.", "at_300_k_microohm_cm": 156.0, "at_other_broadenings_microohm_cm": {"0.05 eV": 159.0, "0.2 eV": 156.0, "0.4 eV": 153.0}, "notes_on_the_results": {"cautions": ["Among the checked alloys that were calculated at 100 to 200 µΩ cm, one constant did as well as this method (22%), so a small difference from another such alloy may not be real."]}}, "density_of_states": {"method": "Our sums over the same levels, in r²SCAN without spin, by our plane-wave PAW DFT code, each broadened by exp(−x²/s²) with s = 0.15 eV, and counting both spins.", "known_error": "It wasn't checked against measurements. A measured Sommerfeld coefficient is larger than the bare one, by the electrons' coupling to vibrations and spins.", "at_the_fermi_level_per_ev_and_atom": 0.91}, "run_times": ["r²SCAN ground state and Kubo–Greenwood sums in our DFT code (98 atoms): 377 s on 16 vCPUs (AMD EPYC)."]}